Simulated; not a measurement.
{"series": "Loss of a proton from M(V) with 1 × oxalate, at a net charge of −1", "what_changes": "the element M", "about": "These values are gathered from the members' own records, and the series may have further members that aren't given here. A pair of members is compared in the methods that have both. The methods disagree on it if two put it in opposite orders, each by more than any stated margin, and it's otherwise too close to tell if one is within that margin. Signs are counted likewise. A percentage is null where the mean size is within the margin. Agreement between methods doesn't show that they're right.", "quantities": [{"quantity": "pKa, with 12 outer waters", "methods_and_checks": ["Single points in def2-TZVPD and SMD water, with any CCSD(T) in a local approximation (DLPNO) and near its basis limit, on B3LYP-D4's structures and vibrations of the lowest forms that a learned potential proposed, at 25 °C. Any CCSD(T) has ωB97M-V's outer waters. All methods share their arrangements, which scatter by about 6 kJ/mol a solute, so small differences between members may be chance. Against 183 pKa values of complexes and oxoacids that were measured, or follow from measured constants, ωB97M-V's values with 12 outer waters were 1.6 powers of ten off on average (26% of their mean size), with a mean error of −0.3. The other methods' average misses were: PBE0-D3(BJ) 2.2, r²SCAN-D4 2.6, CCSD(T) 2.1 (on 81). Between like-charged cases that differ only in the ion or the ligand, the 1548 changes were off by 55% of their measured mean size, and 90% of the 1221 of a power of ten or more had the right sign. Within one oxidation state, the 563 changes were off by 80% of their measured mean size, and 85% of the 362 of a power of ten or more had the right sign. The check of ωB97M-V, whose marks were 2 powers of ten, 50% and 85%, was missed. ", {"for": ["Ta"], "about": "The local approximation can err more for a metal's oxo ions than for other species. On seven such reactions it was within 0.04 eV of canonical CCSD(T) for four, and off by 1.0, 2.2 and 2.3 powers of ten for the rest, the last being for HMnO₄'s pKa with no outer waters, which it puts at −2.0 against the canonical −4.3 (about 50% off)."}], "members": [{"member": "As", "note": "[As(C₂O₄)(OH)₄]⁻ ⇌ [AsO₂(C₂O₄)(OH)]²⁻ + H₂O + H⁺.", "ωB97M-V": 7.1, "PBE0-D3(BJ)": 3.6, "r²SCAN-D4": 6.1, "CCSD(T)": 1.9}, {"member": "Ta", "note": "[Ta(C₂O₄)(OH)₄]⁻ ⇌ [TaO(C₂O₄)(OH)₃]²⁻ + H⁺.", "ωB97M-V": 8.3, "PBE0-D3(BJ)": 7.3, "r²SCAN-D4": 7.7, "CCSD(T)": 5.9}], "agreement": {"margin": 0.5, "all methods": {"on_each_member's_sign": {"agree": 2, "disagree": 0}, "on_each_pair's_order": {"agree": 1, "disagree": 0}}, "PBE0-D3(BJ) against ωB97M-V": {"on_each_member's_sign": {"agree": 2, "disagree": 0}, "on_each_pair's_order": {"agree": 1, "disagree": 0}, "mean_difference": -2.25, "mean_absolute_difference_as_percent_of_the_mean_size": 29.2, "mean_absolute_difference_in_changes_between_members_as_percent_of_their_mean_size": 208.3}, "r²SCAN-D4 against ωB97M-V": {"on_each_member's_sign": {"agree": 2, "disagree": 0}, "on_each_pair's_order": {"agree": 1, "disagree": 0}, "mean_difference": -0.8, "mean_absolute_difference_as_percent_of_the_mean_size": 10.4, "mean_absolute_difference_in_changes_between_members_as_percent_of_their_mean_size": 33.3}, "CCSD(T) against ωB97M-V": {"on_each_member's_sign": {"agree": 2, "disagree": 0}, "on_each_pair's_order": {"agree": 1, "disagree": 0}, "mean_difference": -3.8, "mean_absolute_difference_as_percent_of_the_mean_size": 49.4, "mean_absolute_difference_in_changes_between_members_as_percent_of_their_mean_size": 233.3}}}, {"quantity": "pKa, with no outer waters", "methods_and_checks": ["Single points in def2-TZVPD and SMD water, with any CCSD(T) in a local approximation (DLPNO) and near its basis limit, on B3LYP-D4's structures and vibrations of the lowest forms that a learned potential proposed, at 25 °C. Each species' form was chosen by ωB97M-V, allowing for outer waters, and so needn't be its lowest without them, or in another method. Against 184 pKa values of complexes and oxoacids that were measured, or follow from measured constants, ωB97M-V's values with no outer waters were 3.7 powers of ten off on average (61% of their mean size), with a mean error of −1.6. The other methods' average misses were: PBE0-D3(BJ) 3.7, r²SCAN-D4 3.6, LC-ωPBE-D3(BJ) 3.8, CCSD(T) 4.3 (on 98). Between like-charged cases that differ only in the ion or the ligand, the 1583 changes were off by 91% of their measured mean size, and 87% of the 1256 of a power of ten or more had the right sign. Within one oxidation state, the 564 changes were off by 118% of their measured mean size, and 85% of the 363 of a power of ten or more had the right sign. The check of ωB97M-V, whose marks were 2 powers of ten, 50% and 85%, was missed. ", {"for": ["Ta"], "about": "The local approximation can err more for a metal's oxo ions than for other species. On seven such reactions it was within 0.04 eV of canonical CCSD(T) for four, and off by 1.0, 2.2 and 2.3 powers of ten for the rest, the last being for HMnO₄'s pKa with no outer waters, which it puts at −2.0 against the canonical −4.3 (about 50% off)."}], "members": [{"member": "As", "note": "[As(C₂O₄)(OH)₄]⁻ ⇌ [AsO₂(C₂O₄)(OH)]²⁻ + H₂O + H⁺.", "ωB97M-V": 10.1, "PBE0-D3(BJ)": 11.5, "r²SCAN-D4": 11.9, "LC-ωPBE-D3(BJ)": 12.6, "CCSD(T)": 6.5}, {"member": "Ta", "note": "[Ta(C₂O₄)(OH)₄]⁻ ⇌ [TaO(C₂O₄)(OH)₃]²⁻ + H⁺.", "ωB97M-V": 5.9, "PBE0-D3(BJ)": 8.8, "r²SCAN-D4": 8.1, "LC-ωPBE-D3(BJ)": 8.9, "CCSD(T)": 5.2}], "agreement": {"margin": 0.5, "all methods": {"on_each_member's_sign": {"agree": 2, "disagree": 0}, "on_each_pair's_order": {"agree": 1, "disagree": 0}}, "PBE0-D3(BJ) against ωB97M-V": {"on_each_member's_sign": {"agree": 2, "disagree": 0}, "on_each_pair's_order": {"agree": 1, "disagree": 0}, "mean_difference": 2.15, "mean_absolute_difference_as_percent_of_the_mean_size": 26.9, "mean_absolute_difference_in_changes_between_members_as_percent_of_their_mean_size": 35.7}, "r²SCAN-D4 against ωB97M-V": {"on_each_member's_sign": {"agree": 2, "disagree": 0}, "on_each_pair's_order": {"agree": 1, "disagree": 0}, "mean_difference": 2.0, "mean_absolute_difference_as_percent_of_the_mean_size": 25.0, "mean_absolute_difference_in_changes_between_members_as_percent_of_their_mean_size": 9.5}, "LC-ωPBE-D3(BJ) against ωB97M-V": {"on_each_member's_sign": {"agree": 2, "disagree": 0}, "on_each_pair's_order": {"agree": 1, "disagree": 0}, "mean_difference": 2.75, "mean_absolute_difference_as_percent_of_the_mean_size": 34.4, "mean_absolute_difference_in_changes_between_members_as_percent_of_their_mean_size": 11.9}, "CCSD(T) against ωB97M-V": {"on_each_member's_sign": {"agree": 2, "disagree": 0}, "on_each_pair's_order": {"agree": 1, "disagree": 0}, "mean_difference": -2.15, "mean_absolute_difference_as_percent_of_the_mean_size": 26.9, "mean_absolute_difference_in_changes_between_members_as_percent_of_their_mean_size": 69.0}}}]}